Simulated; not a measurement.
{"formula": "Ca4Au5Zn3", "space_group": "Pm", "property": "electric field gradients and quadrupole couplings", "method": {"name": "r²SCAN", "program": "dft", "known_error": "These runs use's own PAW data, which differ from the ground state's."}, "notes": ["The gradients are for atoms at rest. Vzz is the tensor's principal value of largest size. A coupling is the size of eQVzz/h, for the isotope's tabulated quadrupole moment Q (Stone, IAEA, INDC(NDS)-0833, 2021). A site's number counts its element's sites in the structure's order.", "Spin–orbit coupling is left out, which can move the gradients at and beside Au. In our tests it moved some heavy elements' by next to nothing, and Bi's in Bi₂Se₃ by over half."], "caution": "Some of these results are doubtful; see the notes after them.", "values": {"sites": {"Ca1": {"Vzz_1e21_V_per_m2": 0.27, "asymmetry": 0.26, "isotope": "43Ca", "quadrupole_coupling_size_MHz": 0.266, "highest_NQR_line_MHz": 0.057}, "Ca2": {"Vzz_1e21_V_per_m2": 0.92, "asymmetry": 0.36, "isotope": "43Ca", "quadrupole_coupling_size_MHz": 0.909, "highest_NQR_line_MHz": 0.192}, "Ca3": {"Vzz_1e21_V_per_m2": 1.12, "asymmetry": 0.41, "isotope": "43Ca", "quadrupole_coupling_size_MHz": 1.11, "highest_NQR_line_MHz": 0.233}, "Ca4": {"Vzz_1e21_V_per_m2": 0.46, "asymmetry": 0.21, "isotope": "43Ca", "quadrupole_coupling_size_MHz": 0.449, "highest_NQR_line_MHz": 0.096}, "Au1": {"Vzz_1e21_V_per_m2": 18.4, "asymmetry": 0.1, "Vzz_axis": "at 85° to its shortest bond (to Zn)", "isotope": "197Au", "quadrupole_coupling_size_MHz": 244, "highest_NQR_line_MHz": 122}, "Au2": {"Vzz_1e21_V_per_m2": 13.4, "asymmetry": 0.89, "Vzz_axis": "at 88° to its shortest bond (to Au)", "isotope": "197Au", "quadrupole_coupling_size_MHz": 178, "highest_NQR_line_MHz": 99.9}, "Au3": {"Vzz_1e21_V_per_m2": 17.3, "asymmetry": 0.08, "Vzz_axis": "at 87° to its shortest bond (to Zn)", "isotope": "197Au", "quadrupole_coupling_size_MHz": 229, "highest_NQR_line_MHz": 115}, "Au4": {"Vzz_1e21_V_per_m2": 13.7, "asymmetry": 0.64, "Vzz_axis": "at 86° to its shortest bond (to Zn)", "isotope": "197Au", "quadrupole_coupling_size_MHz": 182, "highest_NQR_line_MHz": 96.8}, "Au5": {"Vzz_1e21_V_per_m2": 13.8, "asymmetry": 0.2, "Vzz_axis": "at 84° to its shortest bond (to Zn)", "isotope": "197Au", "quadrupole_coupling_size_MHz": 183, "highest_NQR_line_MHz": 91.9}, "Zn1": {"Vzz_1e21_V_per_m2": 3.29, "asymmetry": 0.26, "isotope": "67Zn", "quadrupole_coupling_size_MHz": 9.7, "highest_NQR_line_MHz": 2.87}, "Zn2": {"Vzz_1e21_V_per_m2": 3.42, "asymmetry": 0.0, "isotope": "67Zn", "quadrupole_coupling_size_MHz": 10.1, "highest_NQR_line_MHz": 3.03}, "Zn3": {"Vzz_1e21_V_per_m2": 3.28, "asymmetry": 0.51, "isotope": "67Zn", "quadrupole_coupling_size_MHz": 9.67, "highest_NQR_line_MHz": 2.77}}}, "structure": {"cell": {"a": 7.201, "b": 4.5, "c": 7.939, "beta": 90.56}, "sites": [["Ca", "1a", 0, 0, 0], ["Ca", "1a", 0.4973, 0, 0.8974], ["Ca", "1b", 0.0177, 0.5, 0.3889], ["Ca", "1b", 0.5084, 0.5, 0.4908], ["Au", "1a", 0.204, 0, 0.6185], ["Au", "1a", 0.3118, 0, 0.2842], ["Au", "1a", 0.7261, 0, 0.2921], ["Au", "1b", 0.2969, 0.5, 0.0774], ["Au", "1b", 0.7875, 0.5, 0.7922], ["Zn", "1a", 0.8239, 0, 0.6181], ["Zn", "1b", 0.1676, 0.5, 0.7724], ["Zn", "1b", 0.6838, 0.5, 0.1159]], "relaxed_in": "r²SCAN", "starting_structure": "a guess, made by putting other elements into another crystal's structure, and relaxing or resizing it with learned potentials"}, "ground_state": {"method": "r²SCAN", "program": "dft", "energy_above_hull_meV_per_atom": 1, "magnetic_order": "none"}, "notes_on_the_results": {"notes": ["At Au5, a coarser mesh of k-points changes the gradient by 5%.", "By Löwdin's projections in the DFT code, Au1's d orbitals hold 9.73 electrons, and dxy + dx²−y² − (dxz + dyz)/2 − dz² is 0.00, with z along the axis of Vzz; Au3's d orbitals hold 9.73 electrons, and dxy + dx²−y² − (dxz + dyz)/2 − dz² is −0.01, with z along the axis of Vzz; Au5's d orbitals hold 9.73 electrons, and dxy + dx²−y² − (dxz + dyz)/2 − dz² is 0.00, with z along the axis of Vzz. These counts move charge from anions to cations, so they compare only between sites with like neighbours, and to about 0.03 electron. A positive imbalance makes Vzz more positive, but uneven p orbitals, which aren't counted, often outweigh it.", "The gradient at Au1, Au2, Au3, Au4 and Au5 is less sure than the known error says. Those of linear gold(I) were 11 to 38% too small, and those of square-planar gold(III) up to 1.9 mm/s off, most of all where the measured one is near zero.", "At Ca1, Ca2, Ca3, Ca4, Zn1, Zn2 and Zn3, a coarser mesh of k-points may change the gradient by up to a quarter, or by 0.04 × 10²¹ V/m² where it is small.", "Where the asymmetry is near 1, Vzz's sign and axis say little."]}, "run_times": {"this_property": ["r²SCAN single point with electric field gradients (12 atoms, 720 k-points): 4.0 min on 4 vCPUs (Intel Xeon).", "r²SCAN single point with electric field gradients on a coarser k-mesh as a check (12 atoms, 336 k-points): 2.8 min on 4 vCPUs (Intel Xeon).", "r²SCAN single point (12 atoms, 350 k-points): 36 s on 16 vCPUs (AMD EPYC).", "Together these used 37 vCPU-minutes."]}}